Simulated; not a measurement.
{"title": "The resistivity that dilute Si adds to CuAl2", "method": "Plane-wave PAW DFT in our DFT code, at 570 eV with a Fermi–Dirac smearing of 0.1 eV. In a small cell of 96 sites, r²SCAN relaxed each defect from one or more shaken starts with no symmetry, and the lowest end was searched for lower electronic and magnetic states in each functional but LAK, which is run without spin, and only where r²SCAN finds no moment. A moment that gains under 0.01 eV is dropped. That form, and up to two within 0.2 eV of it, were then relaxed with their symmetry held in a large cell of 192 sites at the crystal's own lattice, which chose between them. The resistivity is that of a lone defect in the infinite metal, to all orders in the large cell's self-consistent potential (on 3×3×3 k-points), and is averaged over its equivalent sites and orientations. One at.% is one defect for each 100 of the crystal's atoms. PBEsol, RPBE and LAK take the same structure, scaled to their own volume of the crystal. It's the cold, dilute limit, with no phonons, clusters or Kondo effect, and with no spin–orbit coupling unless that is named.", "our tests": "In our r²SCAN tests on about ten symmetric defects in six good metals, a denser mesh or a smearing of 0.04 eV changed the resistivity by at most 2%, and a cell of half the size by at most 4% (or 5% for one very weak scatterer). On 28 impurities' places, about twice as many fresh starts of the same kinds found nothing lower by more than about 0.01 eV, but other kinds of start often did. The functionals' spread is no bound on the error. Where H, B, C, N, O, F, P, S, Cl or Ar stands for a host atom, it was also searched from farther off that site. That found a lower form or pair at about one site in five, as their records say. Other guests had that search only in a few roomy hosts. About 600 of the searched sites also had a wider search in VASP, which led to a still lower form or pair at about 4% of them, so some of the rest probably have one too.", "lab check": "This method passed its lab check on elemental metals. The main method differed from the measured residual resistivities of 67 solutes and vacancies, in 12 elemental metals, by 30% on average, where our limit for passing is 35%. The 6 vacancies were off by a factor of 1.6 on average (5 too high), and the 12 solutes in cobalt by a factor of 1.6 on average (11 too low). The worst was a magnetic solute, too low by a factor of 4.9 in r²SCAN, but within a quarter in three other functionals. The main method differed from 6 less certain values, among them Ru's only two, by a factor of 2.3 on average. We found no measurement for Rh, Ir or a compound.", "host": {"formula": "CuAl2", "structure": "θ phase", "space group": "I4/mcm (140)", "a, b and c in r²SCAN, Å": [6.001, 6.001, 4.8]}, "defects": [{"defect": "Si on the Cu site", "the added resistivity in the dilute limit, in µΩ·cm per at.%, as a mean over directions": {"r²SCAN": 3.18, "PBEsol": 2.79, "RPBE": 2.6, "LAK": 3.3}, "the methods' range, as % of their mean": 24, "that resistivity along each axis, in r²SCAN": {"a": 3.4, "c": 2.72}, "that resistivity from the small cell, in r²SCAN": {"relaxed": 3.22, "with the host's atoms left on their sites": 4.22}, "the relaxed defect, in r²SCAN": {"nearest atoms' distances from it, Å (and those of their sites in the perfect crystal)": ["2 Cu at 2.35 (2.40)", "8 Al at 2.64 (2.56)"], "largest move of a host atom, Å": 0.09, "swelling of the crystal at a fixed number of sites, Å³, from the stress": 4.5, "Bader charge, e": -2.13, "host atoms' median Bader charges, e": {"Cu": -2.11, "Al": 1.05}}, "search": {"starts": 1}}, {"defect": "Si on the Al site", "the added resistivity in the dilute limit, in µΩ·cm per at.%, as a mean over directions": {"r²SCAN": 1.81, "PBEsol": 1.56, "RPBE": 1.5, "LAK": 1.86}, "the methods' range, as % of their mean": 21, "that resistivity along each axis, in r²SCAN": {"a": 1.88, "c": 1.68}, "that resistivity from the small cell, in r²SCAN": {"relaxed": 1.81, "with the host's atoms left on their sites": 1.5}, "the relaxed defect, in r²SCAN": {"nearest atoms' distances from it, Å (and those of their sites in the perfect crystal)": ["4 Cu at 2.51 (2.55)", "1 Al at 2.57 (2.71)", "2 Al at 2.82 (2.85)", "4 Al at 3.11 (3.07)"], "largest move of a host atom, Å": 0.14, "swelling of the crystal at a fixed number of sites, Å³, from the stress": -1.6, "Bader charge, e": -0.69, "host atoms' median Bader charges, e": {"Cu": -2.1, "Al": 1.05}}, "search": {"starts": 1}}], "where it sits": {"about": "Each place's energy over the lowest one's, in eV, with any host atom that it replaces returned to the crystal. Vibrations are left out, and this doesn't say how much dissolves. The energies depend on the host's chemical potentials, and are given at the two outer bounds, where one of its own point defects costs nothing. A compound that forms a second phase first can stop an eV or more short of either. A functional is left out if those defects lack it, or if in it they would form by themselves. A place that is lowest at both bounds is lowest at any composition, and otherwise these don't settle it.", "at the bound that is rich in Cu": {"on the Cu site": {"r²SCAN": 0.93, "PBEsol": 0.96, "RPBE": 0.78}, "on the Al site": {"r²SCAN": 0.0, "PBEsol": 0.0, "RPBE": 0.0}}, "at the bound that is rich in Al": {"on the Cu site": {"r²SCAN": 0.0, "PBEsol": 0.0, "RPBE": 0.0}, "on the Al site": {"r²SCAN": 0.41, "PBEsol": 0.37, "RPBE": 0.35}}, "halfway between those": {"on the Cu site": {"r²SCAN": 0.26, "PBEsol": 0.29, "RPBE": 0.22}, "on the Al site": {"r²SCAN": 0.0, "PBEsol": 0.0, "RPBE": 0.0}}}, "series": ["The resistivity of Si in place of an atom in conductors for wiring", "The resistivity of foreign atoms on the Cu site of CuAl2", "The resistivity of foreign atoms on the Al site of CuAl2"], "structures, in r²SCAN": {"crystal": {"primitive vectors, Å": [[0.0, 0.0, -4.8004], [3.0007, -3.0007, -2.4002], [-3.0007, -3.0007, 2.4002]], "atoms, Å": ["Cu 0 0 -1.2001", "Cu 0 0 -3.6003", "Al 0.9557 -2.045 -2.4002", "Al -0.9557 -3.9564 -2.4002", "Al -0.9557 -2.045 0", "Al 0.9557 -3.9564 -4.8004"], "supercell, in primitive vectors": [[4, -2, 2], [2, -2, -2], [0, 2, -2]]}, "Si on the Cu site": {"place in the crystal, Å": [0.0, 0.0, -1.2], "nearest atoms, from there": ["Si 0 0 0", "Cu 0 0 -2.347", "Cu 0 0 2.347", "Al 0.985 -2.123 -1.228", "Al -0.985 -2.123 1.228", "Al 0.985 2.123 1.228", "Al 2.123 -0.985 1.228", "Al 2.123 0.985 -1.228", "Al -0.985 2.123 -1.228", "Al -2.123 0.985 1.228", "Al -2.123 -0.985 -1.228", "Al -0.952 -2.048 -3.587", "Al -2.048 0.952 -3.587", "Al -0.952 2.048 3.587", "Al -2.048 -0.952 3.587", "Al 2.048 0.952 3.587", "Al 0.952 -2.048 3.587", "Al 2.048 -0.952 -3.587", "Al 0.952 2.048 -3.587", "Al -0.97 -3.961 -1.202", "Al -3.961 0.97 -1.202", "Al 3.961 0.97 1.202", "Al 3.961 -0.97 -1.202", "Al 0.97 -3.961 1.202", "Al 0.97 3.961 -1.202", "Al -0.97 3.961 1.202", "Al -3.961 -0.97 1.202"]}, "Si on the Al site": {"place in the crystal, Å": [0.956, -2.045, -2.4], "nearest atoms, from there": ["Si 0.007 0.007 0", "Cu -0.946 2.002 1.19", "Cu -0.946 2.002 -1.19", "Cu 2.002 -0.946 -1.19", "Cu 2.002 -0.946 1.19", "Al -1.811 -1.811 0", "Al 1.076 1.076 2.378", "Al 1.076 1.076 -2.378", "Al -1.924 -0.005 2.437", "Al -0.005 -1.924 -2.437", "Al -1.924 -0.005 -2.437", "Al -0.005 -1.924 2.437", "Al 3.017 1.102 0", "Al 1.102 3.017 0", "Al 1.108 -3.032 0", "Al -3.032 1.108 0", "Cu -0.953 -3.931 1.198", "Cu -0.953 -3.931 -1.198", "Cu -3.931 -0.953 1.198", "Cu -3.931 -0.953 -1.198", "Cu -0.954 2.04 -3.597", "Cu 2.04 -0.954 -3.597", "Cu -0.954 2.04 3.597", "Cu 2.04 -0.954 3.597", "Al 4.069 -1.904 0", "Al -1.904 4.069 0"]}}, "run_times": ["r²SCAN relaxation of the perfect crystal in our DFT code (6 atoms): 16 s on 8 vCPUs (AMD EPYC).", "r²SCAN relaxations from several starts, without symmetry, in our DFT code, 2 runs (96 atoms): 591 to 648 s each on 16 vCPUs (AMD EPYC).", "r²SCAN search for lower electronic states in our DFT code, 2 runs (96 atoms): 413 to 583 s each on 16 vCPUs (AMD EPYC).", "PBEsol stresses of the perfect crystal, for its volume, in our DFT code (6 atoms): 25 s on 8 vCPUs (AMD EPYC).", "PBEsol search for lower electronic states in our DFT code, 2 runs (96 atoms): 181 to 238 s each on 16 vCPUs (AMD EPYC).", "RPBE stresses of the perfect crystal, for its volume, in our DFT code (6 atoms): 25 s on 8 vCPUs (AMD EPYC).", "RPBE search for lower electronic states in our DFT code, 2 runs (96 atoms): 187 to 228 s each on 16 vCPUs (AMD EPYC).", "r²SCAN relaxation in our DFT code, 2 runs (192 atoms): 178 to 251 s each on 16 vCPUs (AMD EPYC).", "r²SCAN residual resistivity in our DFT code, 6 runs (96 to 192 atoms): 117 to 344 s each on 16 vCPUs (AMD EPYC).", "PBEsol residual resistivity in our DFT code, 2 runs (192 atoms): 236 to 305 s each on 16 vCPUs (AMD EPYC).", "RPBE residual resistivity in our DFT code, 2 runs (192 atoms): 199 to 239 s each on 16 vCPUs (AMD EPYC).", "LAK stresses of the perfect crystal, for its volume, in our DFT code (6 atoms): 29 s on 8 vCPUs (AMD EPYC).", "LAK residual resistivity in our DFT code, 2 runs (192 atoms): 246 to 329 s each on 16 vCPUs (AMD EPYC).", "r²SCAN single point on the perfect supercell in our DFT code, 2 runs (96 to 192 atoms): 13 to 20 s each on 16 vCPUs (AMD EPYC).", "PBEsol single point on the perfect supercell in our DFT code (192 atoms): 22 s on 16 vCPUs (AMD EPYC).", "RPBE single point on the perfect supercell in our DFT code (192 atoms): 16 s on 16 vCPUs (AMD EPYC).", "r²SCAN stresses of the perfect crystal, for its volume, in our DFT code (6 atoms): 40 s on 8 vCPUs (AMD EPYC)."]}